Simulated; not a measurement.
{"formula": "Ba2CuO2F2", "space_group": "I4/mmm", "property": "lattice thermal conductivity", "of": {"temperature_K": 600}, "method": {"name": "the phonons' Boltzmann equation with three-phonon, four-phonon and isotope scattering but none by spins, and wave-like tunnelling between branches, on forces from r²SCAN", "program": "The DFT code, phono3py 4.13 and FourPhonon 1.3, with our own scripts for the force constants", "known_error": "In our tests near 300 K, some in PBEsol, crystals that were too anharmonic for this method or had imaginary modes came out at 0.3 to 4 times the measured value."}, "notes": ["The crystal is taken as perfectly ordered, and any mixing of its elements on one kind of site, as in a solid solution, would usually lower the conductivity, and greatly if their masses differ widely.", "Wavevectors q are in the reciprocal axes of the conventional cell.", "The remaining notes are on the crystal's structure and ground state.", "r²SCAN can choose the wrong magnetic order, or give one to a crystal that really has none."], "caution": "Some of these results are doubtful; see the notes after them.", "values": {"conductivity_W_per_m_K": null}, "structure": {"cell": {"a": 3.916, "c": 14.592}, "sites": [["Ba", "4e", 0, 0, 0.3716], ["Cu", "2a", 0, 0, 0], ["O", "4c", 0, 0.5, 0], ["F", "4e", 0, 0, 0.1842]], "relaxed_in": "r²SCAN", "starting_structure": "a calculated one from the Open Quantum Materials Database"}, "ground_state": {"method": "r²SCAN", "program": "dft", "energy_above_hull_meV_per_atom": 7, "magnetic_order": "antiferromagnetic"}, "notes_on_the_results": {"notes": ["The conductivity isn't settled, since at 600 K the calculated widths of its phonons are on average 10.5% of their frequencies, and we trust this perturbation theory only up to 8%. Without four-phonon scattering, whose calculated rates are unsure once they are so high, the mean width would be 5.0%. The fitted force constants give no imaginary phonon.", "The solution itself came to 1.78 W/(m K), as a mean over directions. That and the figures below may be far off, and count as no values. In our tests, crystals that were too anharmonic mostly came out at 0.4 to 0.9 times their measured conductivities, but CuI at 4 times. The force constants were fitted to the forces in 50 randomly displaced supercells, with Born charges found by perturbation theory with PBEsol+U, on the crystal as relaxed in that, with a U of 7 eV on Cu.", "By direction, the solution came to 2.19 W/(m K) in the plane of a and b, and 0.95 along c.", "The forces are those of the antiferromagnetic state that was calculated, at 0 K. Its spins then have less symmetry than the crystal, so the fit averages the force constants over their domains, and misses the harmonic forces by 1.4%. Heat that the spins carry is left out, and so is their scattering of phonons. That scattering would lower the lattice's part, above all where the spins are disordered. In our test at 300 K, MnF₂, MnO and MnTe, and NiO and Fe₂O₃ with a U, came out at 0.7 to 1.4 times their measured conductivities, but Cr₂O₃ at 3.4 times.", "The heat capacity is 2.52 MJ/(m³ K). In displacements as large as classical thermal motion's, the cubic forces are 27% of the harmonic ones. The strongest bonds set that figure, which says little of a loosely held atom. Over all the modes, most of which carry little heat, the phonons' widths are on average 10.5% of their frequencies, and would be 5.0% without four-phonon scattering. Four-phonon collisions make 18% of the scattering of those that carry the heat.", "Half of the heat is carried by phonons below 74 cm⁻¹, and nine tenths below 310, in a spectrum that reaches 568. Half is carried by free paths of over 3.3 nm, in modes that hold 3.2% of the heat capacity. Half is carried by phonons that are faster than 2.5 km/s, and half by those that live longer than 1.6 ps. These medians follow whichever modes still carry the heat, so more scattering can raise them. Those figures are of the mean over directions. In the worst one, half of the heat is carried by modes that hold 0.26% of the heat capacity, and the carriers' velocities have a median component that way of 1.9 km/s, and their lifetimes a median of 4.1 ps. In the best, those are 2.5%, 2.1 km/s and 1.4 ps.", "By frequency, in steps of 50 cm⁻¹ from zero, the shares of the heat are 35, 27, 5, 8, 9, 6, 2, 2 and 3%, with 4% above 450. By branch, counted from the lowest at each wavevector, the first 6 carry 22, 20, 17, 4, 3 and 1%, and the other 15 together 34%.", "These are the 8 modes with the largest shares of the heat on this mesh of 1,350 wavevectors, each with its number of equivalent wavevectors, its frequency, speed and lifetime, and their joint share: branch 3 at q = (1/15, 0, 0), ×4, 29 cm⁻¹, 5.0 km/s, 14 ps, 4.2%; branch 1 at q = (1/15, 0, 0), ×4, 12 cm⁻¹, 2.2 km/s, 53 ps, 2.8%; branch 3 at q = (1/15, 0, 1/3), ×8, 42 cm⁻¹, 4.2 km/s, 4.9 ps, 2.2%; branch 2 at q = (1/15, 0, 1/3), ×8, 27 cm⁻¹, 2.8 km/s, 9.6 ps, 1.9%; branch 1 at q = (1/15, 1/15, 1/3), ×8, 27 cm⁻¹, 2.6 km/s, 12 ps, 1.7%; branch 1 at q = (1/15, 0, 1/3), ×8, 23 cm⁻¹, 2.5 km/s, 9.1 ps, 1.5%; branch 3 at q = (1/15, 1/15, 1/3), ×8, 49 cm⁻¹, 4.2 km/s, 3.2 ps, 1.2%; branch 2 at q = (1/15, 1/15, 0), ×4, 22 cm⁻¹, 2.8 km/s, 16 ps, 1.2%. The modes nearest Γ also stand for the longer waves that the mesh misses, so their shares, and those of the lowest frequencies, depend on the mesh. The four-phonon rates are sampled at random, so the lifetime and share of a mode that is scattered mostly that way can be far off.", "It would be 25% higher without four-phonon scattering, the same with one isotope of each element, and 1% lower by relaxation times, which treat every collision as resisting the flow. Tunnelling between modes gives 16% of it, or 0.28 W/(m K), which is left out of the shares of the heat above. Our own correction for the longest sound waves, which phono3py's mesh samples poorly, gives 7% of the conductivity. In grains of 100 nm, whose walls scatter every phonon, it is 1.61 W/(m K), or 90% as much. That includes 0.28 W/(m K) of tunnelling, which was calculated again with the walls' scattering added to the modes' widths. Of the heat in those grains, tunnelling aside, half is carried below 84 cm⁻¹ and nine tenths below 329, and the lowest three branches carry 54%. With tunnelling, the conductivity within such a grain is 2.00 W/(m K) along a, 2.00 along b and 0.84 along c. Tunnelling isn't calculated again for the mean values without four-phonon scattering and with one isotope of each element, but is held at 0.28 W/(m K).", "By the fitted force constants, the lowest optical mode at Γ is 84 cm⁻¹, moving the atoms mostly perpendicular to c, with 97% of its kinetic energy on Ba; and the lowest mode of the waves that double the cell, at the zone-boundary point q = (0, 0, 1), is 33 cm⁻¹, moving the atoms mostly perpendicular to c, with 70% of its kinetic energy on Ba and 18% on Cu. Under 40 cm⁻¹ the fit can be off by tens of cm⁻¹, and can hide a weak instability. A mode can be low because its atoms are heavy, so these shares needn't show which atom is held most loosely.", "At 600 K its phonons are strongly damped. Heat then also shifts their frequencies, which is left out, and can change the value by a third or more.", "A separate calculation of its harmonic spectrum, by frozen waves, found no imaginary mode at its own wavevectors.", "The remaining notes are on the crystal's structure and ground state.", "Without a U, the gap in r²SCAN of a compound with moments on an open d shell can be several times too narrow."]}, "run_times": {"this_property": ["Drawing of randomly displaced supercells: 1 s on 4 vCPUs (AMD EPYC).", "r²SCAN single point, 54 runs (spin-polarised): from 13 s (42 atoms, 12 k-points) to 47 s (70 atoms, 12 k-points) on 16 vCPUs (AMD EPYC), summing to 25 min.", "PBEsol+U single point, 6 runs (14 atoms, spin-polarised): from 8 s (24 k-points, light settings) to 23 s (192 k-points) on 4 vCPUs (AMD EPYC), summing to 80 s.", "PBEsol+U search for the lowest filling of the orbitals, 2 runs (14 atoms, 15 k-points, spin-polarised, light settings): 5 to 8 s each on 4 vCPUs (AMD EPYC).", "PBEsol+U relaxation (14 atoms, 120 k-points, spin-polarised, 6 steps): 13 s on 16 vCPUs (AMD EPYC).", "PBEsol+U single point with band energies, 2 runs (14 atoms, 200 k-points, spin-polarised): 14 s (bands at 51 k-points) and 18 s (bands at 129 k-points) on 16 vCPUs (AMD EPYC).", "PBEsol+U DFPT permittivity and Born charges with their ground state (14 atoms, 72 k-points, 7×7×7 k-mesh for the density and further k-points of its own for the field's response, spin-polarised): 66 s on 16 vCPUs (AMD EPYC).", "phono3py and FourPhonon, phonon Boltzmann transport with three-phonon scattering and randomly sampled four-phonon processes, after a fit of force constants to given forces (7 atoms, 1,350 three-phonon q-points): 3.2 min on 16 vCPUs (Intel Xeon).", "Together these used 8.2 vCPU-hours."]}}